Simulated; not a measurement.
{"formula": "NaO3", "space_group": "Imm2", "property": "refractive index and optical absorption", "method": {"name": "r²SCAN by independent particles, moved to HSE06's gap, without excitons, local fields, phonons or spin–orbit coupling", "program": "dft", "known_error": "We have no test on magnets, and in our tests on 54 other crystals with direct gaps over 1.2 eV, it missed the refractive index measured below the gap by 3% on average."}, "notes": ["The onsets share the error of HSE06's gap. We have no test on such magnets, and in our tests on 44 magnetic insulators of 3d metals HSE06 missed the measured gap by 0.7 eV on average.", "The remaining notes are on the crystal's structure and ground state.", "r²SCAN can choose the wrong magnetic order, or give one to a crystal that really has none."], "caution": "Some of these results are doubtful; see the notes after them.", "values": {"refractive_index_at_long_wavelengths": 1.6, "electronic_permittivity": 2.55, "refractive_index_at_589_nm": 1.65, "refractive_index_at_589_nm_by_polarisation": {"along a": 1.47, "along b": 1.98, "along c": 1.44}, "birefringence_at_long_wavelengths": 0.47, "birefringence_at_589_nm": 0.538, "abbe_number": 12, "onset_of_direct_absorption_at_1_per_μm_eV": 3.46, "onset_above_band_gap_eV": 0.13, "onset_of_direct_absorption_at_10_per_μm_eV": 3.46, "direct_absorption_at_589_nm_per_μm": 0, "efficiency_of_an_ideal_solar_cell_0.5_μm_thick_by_direct_absorption_percent": 0.7}, "structure": {"cell": {"a": 3.433, "b": 5.307, "c": 5.684}, "sites": [["Na", "2a", 0, 0, 0], ["O", "2a", 0, 0, 0.4871], ["O", "4d", 0, 0.21, 0.6186]], "relaxed_in": "r²SCAN", "starting_structure": "a measured one from the Crystallography Open Database"}, "ground_state": {"method": "r²SCAN", "program": "dft", "energy_above_hull_meV_per_atom": 31, "magnetic_order": "antiferromagnetic"}, "notes_on_the_results": {"notes": ["Every transition is moved up by 1.68 eV, which makes the least direct gap 3.46 eV, as in HSE06. The band gap in HSE06 is 3.33 eV, and without phonons nothing is absorbed between the two.", "The transition across r²SCAN's least direct gap is weak: its Kane energy 2|p|²/m is 0.09 eV, as a mean over polarisations (0.18 along a, 0.10 along b and 0.00 along c). No transition at that point up to 3.0 eV higher has a mean Kane energy of 1 eV. But absorption is strong just above that gap, so the transition across the least direct gap doesn't describe the edge.", "Up to 10 eV, the mean ε₂, smoothed, has peaks of 6.5 at 4.7 eV and 2.6 at 9.4 eV.", "In a magnet one shift for all transitions is crude, and those within an ion's own shell, which colour many such crystals, are missing. Its magnetic order, with its orbitals, has less symmetry than the given structure, and so adds to any difference between polarisations. Domains, or warmth, would average that part out. Local fields, which are strong in a molecule or a molecular ion, would lower the index most along its bonds, and can halve the birefringence.", "The order of its spins splits polarisations that the given structure makes alike, so the spread of the onsets is unsure, and the birefringence may owe something to that order.", "The remaining notes are on the crystal's structure and ground state.", "Where a spin is spread over several atoms, as here, the gap in r²SCAN was typically about half of HSE06's in our tests."]}, "run_times": {"this_property": ["HSE06 single point with band energies (8 atoms, 75 k-points, bands at 7 k-points, spin-polarised): 23 s on 16 vCPUs (AMD EPYC).", "r²SCAN single point with independent-particle optics, 2 runs (8 atoms, 384 k-points, spin-polarised): 15 s (1 k-point for the optics, 12 empty bands) and 55 s (24 empty bands) on 16 vCPUs (AMD EPYC).", "Together these used 25 vCPU-minutes."]}}